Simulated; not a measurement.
{"material": "amorphous In₀.₇Si₀.₃O₁N₀.₄₃ on Ge", "family": "amorphous insulators on silicon, germanium and other cubic channels", "design": {"channel": "Ge", "host": "In", "guest": "Si", "share": 0.3, "nitrogen": 0.3}, "what": "one cell of amorphous In₀.₇Si₀.₃O₁N₀.₄₃", "formula": "In35N21O51Si15", "method": "Quenched from the melt with the learned potential PET-MAD, which also gave the vibrations, and relaxed with its cell in r²SCAN (our DFT code). The gap with vibrations is from one snapshot, so its difference from the gap at rest is noisy. A gap is at Γ. It passes over one filled level for every 20 anions, and up to as many empty ones that are spread over fewer than ten atoms. The optical permittivity is from r²SCAN in VASP.", "check_against_measurements": {"summary": "This method failed its check, against internal photoemission from one group on 12 channels and photoemission from seven groups on silicon. Between channels, a change in the insulator's conduction edge over the channel's valence edge was 0.68 eV off (root mean square), where 0.5 was allowed and predicting no change gives 0.70. A change of insulator was 0.69 eV off for electrons, against 0.64, and 0.87 for holes, against 0.92. Without silica, both were about twice as far off as predicting no change. Against internal photoemission, the conduction edges of insulators other than silica lay 0.5 eV too low on silicon, on average, and 0.5 eV too high on germanium. Barriers for holes were 0.7 eV too high on average, and Al₂O₃'s and HfO₂'s on silicon 0.9 to 2.3 eV too high. Nine of the alloy channels weren't compared, SiGe among them. The channel's gap, which the barrier for electrons subtracts, is unchecked, as are the density, the permittivity and the bonds.", "properties": {}}, "caveats": ["By our own rule, a cell is partly crystallised if its cations' strongest Bragg peak is over half a perfect crystal's. Glassy ones have 0.15 to 0.4 of it, and some lie between.", "The hybrid's gaps of these glasses can miss those of real films by about 2 eV either way. Silica's is 9.9 eV against a measured 8.9 (Afanas'ev and Stesmans, 2000)."], "quench_ps": 13.8, "partly_crystallised": false, "density_g_cm3": 5.133, "optical_permittivity_zz": 7.181, "gap_ev": {"r2scan": 2.257, "hse06": 3.027, "dielectric_dependent_pbe0": 2.913, "dielectric_dependent_pbe0_with_vibrations": 2.927}, "cations": {"In": {"anions_around": 4.4, "median_bond_angstrom": 2.162}, "Si": {"anions_around": 4.0, "median_bond_angstrom": 1.651}}, "largest_force_left_ev_angstrom": 0.05, "structure_from_learned_potential": {"lattice_angstrom": [[12.072, 0.0, 0.0], [0.0, 12.072, 0.0], [0.0, 0.0, 12.072]], "sites_fractional": [["Si", 0.9791, 0.9844, 0.9414], ["O", 0.2898, 0.0839, 0.1564], ["N", 0.1412, 0.3523, 0.2173], ["O", 0.3712, 0.6465, 0.9254], ["In", 0.0064, 0.7124, 0.9755], ["O", 0.9962, 0.8792, 0.0234], ["O", 0.0992, 0.7735, 0.661], ["In", 0.9585, 0.0735, 0.7031], ["In", 0.4411, 0.8114, 0.9311], ["Si", 0.7469, 0.9242, 0.9064], ["O", 0.6914, 0.3425, 0.6828], ["O", 0.4451, 0.641, 0.5634], ["O", 0.3729, 0.5669, 0.1449], ["In", 0.1524, 0.8415, 0.5093], ["O", 0.2791, 0.927, 0.6579], ["In", 0.4939, 0.2781, 0.2778], ["N", 0.1446, 0.9988, 0.4416], ["Si", 0.3726, 0.5384, 0.0108], ["N", 0.5292, 0.227, 0.4998], ["In", 0.7923, 0.175, 0.4042], ["O", 0.0295, 0.7408, 0.4024], ["N", 0.466, 0.8689, 0.0902], ["O", 0.4078, 0.0458, 0.7928], ["In", 0.5699, 0.4193, 0.8233], ["O", 0.431, 0.0304, 0.4023], ["N", 0.6558, 0.7845, 0.6464], ["In", 0.6368, 0.1198, 0.6091], ["O", 0.2789, 0.8832, 0.9314], ["O", 0.365, 0.4979, 0.3577], ["N", 0.7465, 0.3005, 0.9547], ["In", 0.0536, 0.8113, 0.2426], ["In", 0.441, 0.7647, 0.4452], ["O", 0.0274, 0.089, 0.0092], ["O", 0.9719, 0.2135, 0.8356], ["In", 0.6133, 0.6167, 0.6357], ["In", 0.6289, 0.4808, 0.096], ["O", 0.1281, 0.7087, 0.8537], ["N", 0.1674, 0.2559, 0.9601], ["In", 0.8601, 0.9329, 0.4603], ["O", 0.3919, 0.3189, 0.1393], ["Si", 0.1248, 0.6571, 0.7276], ["Si", 0.7618, 0.3942, 0.5791], ["N", 0.8573, 0.1531, 0.2383], ["O", 0.9592, 0.2819, 0.056], ["In", 0.7906, 0.2439, 0.8013], ["N", 0.6186, 0.9429, 0.832], ["Si", 0.4457, 0.5451, 0.264], ["O", 0.0957, 0.2153, 0.3931], ["In", 0.8612, 0.5909, 0.1535], ["O", 0.7186, 0.9448, 0.0382], ["In", 0.188, 0.2889, 0.6466], ["In", 0.0055, 0.2459, 0.2303], ["O", 0.1428, 0.5137, 0.3865], ["O", 0.3475, 0.123, 0.5868], ["O", 0.2417, 0.6148, 0.6807], ["N", 0.3417, 0.2154, 0.362], ["In", 0.225, 0.3488, 0.3767], ["In", 0.7567, 0.6497, 0.889], ["O", 0.0385, 0.5563, 0.7197], ["O", 0.9485, 0.5862, 0.5275], ["O", 0.3826, 0.2956, 0.8891], ["N", 0.8152, 0.8084, 0.8659], ["O", 0.8811, 0.4201, 0.6449], ["O", 0.9273, 0.9229, 0.6231], ["In", 0.4478, 0.3633, 0.5744], ["Si", 0.2573, 0.3455, 0.8983], ["O", 0.5146, 0.0928, 0.97], ["N", 0.2759, 0.3896, 0.5411], ["O", 0.786, 0.4309, 0.1814], ["Si", 0.0311, 0.2192, 0.9596], ["Si", 0.923, 0.5471, 0.6521], ["O", 0.4903, 0.4809, 0.9874], ["In", 0.2927, 0.9236, 0.0949], ["In", 0.7761, 0.2519, 0.119], ["In", 0.1235, 0.5272, 0.2196], ["N", 0.5144, 0.9688, 0.6236], ["O", 0.8305, 0.7636, 0.4901], ["O", 0.7034, 0.5118, 0.5341], ["N", 0.7124, 0.0336, 0.4697], ["Si", 0.5679, 0.8678, 0.7107], ["O", 0.0485, 0.9744, 0.8242], ["O", 0.2673, 0.4617, 0.9763], ["In", 0.1851, 0.8777, 0.7918], ["In", 0.588, 0.7702, 0.1807], ["O", 0.4617, 0.7905, 0.7643], ["In", 0.8041, 0.9825, 0.1959], ["Si", 0.3848, 0.0124, 0.6621], ["O", 0.2073, 0.3813, 0.7808], ["N", 0.5597, 0.4545, 0.2586], ["O", 0.8349, 0.6256, 0.7149], ["Si", 0.9137, 0.6749, 0.4335], ["O", 0.8523, 0.0173, 0.8929], ["N", 0.7797, 0.3351, 0.4531], ["N", 0.6016, 0.1961, 0.1604], ["O", 0.2071, 0.8835, 0.235], ["N", 0.0322, 0.6599, 0.149], ["O", 0.5988, 0.1647, 0.7786], ["O", 0.8877, 0.5874, 0.9784], ["N", 0.4865, 0.477, 0.6925], ["In", 0.8235, 0.8005, 0.6831], ["In", 0.2417, 0.2468, 0.1169], ["In", 0.5669, 0.0208, 0.1242], ["In", 0.3989, 0.6188, 0.744], ["N", 0.6483, 0.9189, 0.2521], ["O", 0.6917, 0.6475, 0.1013], ["O", 0.9167, 0.902, 0.291], ["O", 0.9381, 0.0925, 0.4722], ["N", 0.6506, 0.3557, 0.9612], ["O", 0.2699, 0.7347, 0.4508], ["O", 0.0897, 0.1535, 0.6097], ["In", 0.2638, 0.0428, 0.3235], ["In", 0.2689, 0.5674, 0.4983], ["O", 0.4952, 0.6688, 0.2914], ["O", 0.6192, 0.5916, 0.8196], ["In", 0.5806, 0.9326, 0.4205], ["Si", 0.414, 0.1506, 0.4659], ["In", 0.4972, 0.2614, 0.0168], ["In", 0.7208, 0.4641, 0.3518], ["Si", 0.0707, 0.112, 0.4759], ["Si", 0.5351, 0.0645, 0.841], ["O", 0.8483, 0.6058, 0.3329], ["O", 0.8072, 0.1423, 0.6715]]}, "structure_after_r2scan": {"lattice_angstrom": [[12.113, -0.263, -0.18], [-0.263, 12.008, -0.102], [-0.18, -0.102, 12.354]], "sites_fractional": [["Si", 0.9747, 0.9908, 0.9305], ["O", 0.2819, 0.0924, 0.153], ["N", 0.1375, 0.3556, 0.2264], ["O", 0.4026, 0.6327, 0.9096], ["In", 0.0342, 0.7107, 0.9993], ["O", 0.0025, 0.8817, 0.9991], ["O", 0.1037, 0.7741, 0.6714], ["In", 0.9593, 0.0782, 0.6897], ["In", 0.4329, 0.8105, 0.9246], ["Si", 0.7396, 0.9338, 0.9051], ["O", 0.6982, 0.3403, 0.6847], ["O", 0.4292, 0.6188, 0.5491], ["O", 0.4054, 0.5701, 0.1168], ["In", 0.1593, 0.8446, 0.522], ["O", 0.2721, 0.9327, 0.66], ["In", 0.4821, 0.2805, 0.2706], ["N", 0.1428, 0.9908, 0.4343], ["Si", 0.3911, 0.5263, 0.9907], ["N", 0.5359, 0.227, 0.5051], ["In", 0.7967, 0.1683, 0.4102], ["O", 0.0286, 0.7472, 0.4136], ["N", 0.459, 0.8752, 0.0806], ["O", 0.4092, 0.055, 0.7862], ["In", 0.5907, 0.4203, 0.8196], ["O", 0.43, 0.0306, 0.4034], ["N", 0.6518, 0.7854, 0.6505], ["In", 0.6349, 0.1116, 0.6017], ["O", 0.2791, 0.8891, 0.9272], ["O", 0.3314, 0.5102, 0.3071], ["N", 0.7376, 0.283, 0.96], ["In", 0.0604, 0.8185, 0.2631], ["In", 0.4418, 0.7535, 0.4478], ["O", 0.0083, 0.0972, 0.0083], ["O", 0.9532, 0.2288, 0.8436], ["In", 0.6474, 0.6122, 0.6595], ["In", 0.6287, 0.4783, 0.1056], ["O", 0.1337, 0.7105, 0.8625], ["N", 0.146, 0.2704, 0.9679], ["In", 0.8523, 0.9203, 0.4626], ["O", 0.3789, 0.3247, 0.1386], ["Si", 0.1274, 0.6591, 0.7389], ["Si", 0.7626, 0.389, 0.5781], ["N", 0.8514, 0.1523, 0.2448], ["O", 0.9421, 0.288, 0.0638], ["In", 0.7847, 0.2321, 0.7966], ["N", 0.613, 0.9482, 0.8296], ["Si", 0.4426, 0.5478, 0.2468], ["O", 0.0957, 0.2056, 0.3909], ["In", 0.9065, 0.5611, 0.1734], ["O", 0.7197, 0.9661, 0.0334], ["In", 0.2239, 0.2716, 0.6388], ["In", 0.9991, 0.2505, 0.2375], ["O", 0.1367, 0.5018, 0.407], ["O", 0.35, 0.1234, 0.583], ["O", 0.2392, 0.612, 0.6901], ["N", 0.3442, 0.2154, 0.3646], ["In", 0.2226, 0.3422, 0.3832], ["In", 0.7471, 0.6712, 0.9442], ["O", 0.0324, 0.5621, 0.7285], ["O", 0.9569, 0.5883, 0.5294], ["O", 0.3569, 0.2701, 0.8896], ["N", 0.7967, 0.8144, 0.8722], ["O", 0.8818, 0.4235, 0.6401], ["O", 0.9232, 0.9181, 0.6252], ["In", 0.4732, 0.3783, 0.5639], ["Si", 0.2425, 0.3366, 0.8932], ["O", 0.5229, 0.1026, 0.9612], ["N", 0.2978, 0.3887, 0.5389], ["O", 0.7828, 0.4286, 0.1898], ["Si", 0.0109, 0.2297, 0.9662], ["Si", 0.9242, 0.5522, 0.6491], ["O", 0.4977, 0.4466, 0.9769], ["In", 0.2904, 0.9315, 0.0898], ["In", 0.7662, 0.252, 0.1335], ["In", 0.1638, 0.5377, 0.2457], ["N", 0.5087, 0.9664, 0.6252], ["O", 0.8223, 0.7516, 0.4841], ["O", 0.6926, 0.4994, 0.5363], ["N", 0.7107, 0.0247, 0.4678], ["Si", 0.5635, 0.8677, 0.7099], ["O", 0.0484, 0.996, 0.8189], ["O", 0.2767, 0.4587, 0.9579], ["In", 0.1764, 0.8892, 0.7953], ["In", 0.5694, 0.7734, 0.1737], ["O", 0.4572, 0.7893, 0.7599], ["In", 0.8044, 0.9787, 0.1973], ["Si", 0.3838, 0.0142, 0.6599], ["O", 0.1963, 0.3583, 0.7729], ["N", 0.5532, 0.4576, 0.264], ["O", 0.8318, 0.6305, 0.6966], ["Si", 0.9151, 0.6728, 0.4381], ["O", 0.8483, 0.0213, 0.8785], ["N", 0.778, 0.3308, 0.4536], ["N", 0.5875, 0.209, 0.1517], ["O", 0.2144, 0.8878, 0.2307], ["N", 0.0639, 0.6601, 0.1674], ["O", 0.6062, 0.1673, 0.774], ["O", 0.8901, 0.6088, 0.0114], ["N", 0.5058, 0.4842, 0.6944], ["In", 0.8202, 0.8056, 0.7008], ["In", 0.2238, 0.2527, 0.1189], ["In", 0.5667, 0.0271, 0.1144], ["In", 0.4062, 0.6168, 0.7276], ["N", 0.6414, 0.9254, 0.2404], ["O", 0.6585, 0.6512, 0.0907], ["O", 0.9115, 0.8943, 0.2914], ["O", 0.9395, 0.082, 0.4749], ["N", 0.6841, 0.3671, 0.9578], ["O", 0.2669, 0.7366, 0.4576], ["O", 0.0988, 0.1478, 0.603], ["In", 0.2625, 0.0431, 0.3191], ["In", 0.2586, 0.5667, 0.5123], ["O", 0.487, 0.6723, 0.2872], ["O", 0.6563, 0.5813, 0.833], ["In", 0.5747, 0.9295, 0.4036], ["Si", 0.4188, 0.1522, 0.4653], ["In", 0.4689, 0.258, 0.0162], ["In", 0.7195, 0.4633, 0.3579], ["Si", 0.073, 0.1028, 0.4729], ["Si", 0.537, 0.0698, 0.8358], ["O", 0.8559, 0.5962, 0.3361], ["O", 0.8067, 0.1402, 0.6612]]}, "run_times": ["r²SCAN and HSE06 on the channel's crystal in our DFT code (8 atoms): 44 s on 16 vCPUs (Intel Xeon).", "melt, quench and vibrations of the glass with PET-MAD, 6 runs (122 atoms): 1,439 to 3,955 s each on 4 vCPUs (AMD EPYC, Intel Xeon).", "r²SCAN relaxation of the glass in our DFT code, 6 runs (122 atoms): 338 to 1,231 s each on 16 vCPUs (Intel Xeon).", "levels of the glass in our DFT code, once with HSE06 and twice with dielectric-dependent PBE0, 5 runs (122 atoms): 363 to 895 s each on 16 vCPUs (AMD EPYC, Intel Xeon).", "melt and quench of the insulator on the channel with PET-MAD, 10 runs (248 atoms): 619 to 1,505 s each on 16 vCPUs (AMD EPYC, Intel Xeon).", "r²SCAN relaxation of the stack in our DFT code, 10 runs (248 atoms): 288 to 809 s each on 16 vCPUs (AMD EPYC, Intel Xeon)."]}